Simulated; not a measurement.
{"formula": "MoO2", "space_group": "P2_1/c", "property": "relaxed structure and ground state", "method": {"name": "r²SCAN+D4", "program": "dft", "in_general": "The crystal is relaxed with density functional theory in a plane-wave PAW code, using r²SCAN+D4, with spin. That is r²SCAN, a meta-GGA functional, with the D4 correction for dispersion forces. DFT starts from a learned potential's guess (PET-MAD or PET-OMat) where that lies near the starting structure, and from the starting structure too where the guess goes far. A few collinear magnetic orders are tried wherever a moment survives, and the relaxation keeps the starting symmetry unless such an order lowers it. All this is at 0 K, for perfectly ordered crystals, without zero-point energy, spin–orbit coupling or a Hubbard U. D4 adds an attraction between pairs of atoms, whose strength goes by their elements, their numbers of neighbours and their estimated charges, and a term for triples. For many elements the pairs' strength can change abruptly with the number of neighbours, which put steps of up to 40 meV per atom in the energies of their measured crystals as we scaled the cells. Such steps turned up with Be, Na, Mg, K, Ca, Cr, Mn, Fe, Co, Ni, Rb, Sr, Tc, Ru, Pd, In, Sn, Cs, Ba, Eu, Re, Os, Tl and Pb, though seldom with some of them. Smaller ones, of up to about 7 meV per atom, also turned up with some of the other elements, most often Mo and W."}, "structure": {"cell": {"a": 5.526, "b": 4.864, "c": 5.626, "beta": 120.21}, "sites": [["Mo", "4e", 0.2299, 0.0079, 0.2132], ["O", "4e", 0.1124, 0.7176, 0.377], ["O", "4e", 0.3901, 0.1968, 0.5922]], "relaxed_in": "r²SCAN+D4", "starting_structure": "a calculated one from the Materials Project", "before_relaxation": {"space_group": "P2_1/c", "cell": {"a": 5.541, "b": 4.869, "c": 5.641, "beta": 120.18}, "sites": [["Mo", "4e", 0.2299, 0.0078, 0.2132], ["O", "4e", 0.1118, 0.719, 0.3777], ["O", "4e", 0.3906, 0.1979, 0.5917]]}}, "values": {"volume_Å3_per_atom": 10.89, "density_g_per_cm3": 6.5, "formation_energy_eV_per_atom": -2.153, "band_gap_eV": 0.0, "magnetic_order": "none"}, "notes_on_the_results": {"notes": ["Relaxed MoO₂: space group P2_1/c, 12 atoms in the primitive cell, 10.89 Å³ per atom, 6.50 g/cm³", "Neighbours: Mo has 6 O at 1.97 to 2.07 Å and 1 Mo at 2.47 Å [MoO₆ octahedron, angles 83 to 103°]. O1 has 3 Mo (1 at 1.97, 1 at 1.98 and 1 at 1.99 Å). O2 has 3 Mo (1 at 1.98 and 2 at 2.07 Å).", "Formation energy: −2.153 eV per atom, from bcc Mo (space group Im-3m) and O₂ molecules.", "Magnetism: no moments. No lower state came from starting with parallel or opposed spins.", "Band gap (r²SCAN+D4): none, so it is a metal. Its electrons could fill whole bands, but these overlap the next by at least 0.93 eV. The density of states at the Fermi level, averaged over about 0.1 eV, is 0.16 per eV per atom."]}, "run_times": {"this_calculation": ["r²SCAN+D4 single point, 7 runs (12 atoms): from 9 s (126 k-points, spin-polarised, light settings) to 27 s (64 k-points, spin-polarised) on 4 vCPUs, summing to 1.9 min.", "r²SCAN+D4 single point, 4 runs: from 5 s (12 atoms, 126 k-points, spin-polarised, light settings) to 8 s (24 atoms, 72 k-points, spin-polarised, light settings) on 16 vCPUs (AMD EPYC), summing to 25 s.", "r²SCAN+D4 relaxation (12 atoms, 288 k-points, 6 steps): 7 s on 16 vCPUs (AMD EPYC).", "r²SCAN+D4 single point with band energies (12 atoms, 320 k-points, bands at 510 k-points): 9 s on 16 vCPUs (AMD EPYC).", "Together these used 19 vCPU-minutes."]}}